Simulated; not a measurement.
{"material": "amorphous Si₄₂Al₄₀Zr₁₈ oxide", "family": "silicate glasses and oxynitrides", "design": {"base": "Si", "second": "Al", "second_percent": 40, "third": "Zr", "third_percent": 18, "fourth": null, "fourth_percent": 0, "nitrogen": 0}, "nominal_atomic_percent": {"Al": 14.29, "O": 64.29, "Si": 15.0, "Zr": 6.43}, "method": "One cell of this glass, which learned potentials quenched from the melt and DFT then relaxed. One cell's values scatter about the glass's. Springs kept the hot anions from pairing. So fast a quench leaves more disorder than a real glass has, and the composition may really crystallise or unmix. VASP then calculated the cells in r²SCAN+rVV10 at one k-point, without spin. A cell counts as relaxed if no force is over 0.15 eV/Å. A learned potential proposes how the ions follow a strain or a field, and directions in which it slides are pinned. That can leave one cell's modulus a fifth too high. The moduli are Voigt's averages, an upper bound. Neighbours are counted within 1.32 times the cation's usual distance to its three nearest anions, and their means are over the cations. The mean bond length averages each kind of bond's median. The formation energy is from the elements' crystals and molecules, whose runs had their own cutoff and k-meshes, with no correction. The electrons' responses are plain r²SCAN's. The spectrum is of independent electrons on a finer mesh, with the empty bands raised by HSE06's shift. Tauc's line is fitted where α is 30,000 to 200,000 per cm, and no gap is given where it ends well below the cells' lowest transitions. The index is at 633 nm, from ε∞ in a finite field, with that spectrum's dispersion.", "check_against_measurements": {"summary": "Against measurements on dense films and bulk glasses of oxides and oxynitrides, this method's mean error, and its root-mean-square error in a change, were: density 1% low and 5% (45 cases); Young's modulus 18% low and 21% (29 cases); index 1% high and 3% (34 cases); dielectric constant κ 3% low and 37% (76 cases); Tauc gap 13% low and 23% (31 cases, and 1 with no value). Over amorphous materials of all sorts, they were 1% high and 2% for 50 bond lengths, and 1% high and 13% for 53 coordination numbers. No formation energy or thermal conductivity was compared.", "properties": {"density": {"bar": "met", "least_change_taken_as_resolved": "12%"}, "Young's modulus": {"bar": "missed, with an error in a change of 21% (23% among films), against a bar of 11% and 64% for predicting no change", "least_change_taken_as_resolved": "26%"}, "refractive index": {"bar": "missed, with an error in a change of 4.1% among films, against a bar of 3.5% and 19% for predicting no change", "least_change_taken_as_resolved": "7%"}, "dielectric constant κ": {"bar": "missed, with an error in a change of 37% (45% among films), against a bar of 15% and 90% for predicting no change", "least_change_taken_as_resolved": "57%"}, "Tauc gap": {"bar": "missed, with an error in a change of 23%, against a bar of 9% and 39% for predicting no change", "least_change_taken_as_resolved": "26%"}, "mean bond length": {"bar": "missed, with an error in a change of 2.7% among films, against a bar of 2% and 22% for predicting no change", "least_change_taken_as_resolved": "4%"}, "mean coordination number": {"bar": "missed, with an error in a change of 13% (15% among films), against a bar of 10% and 69% for predicting no change", "least_change_taken_as_resolved": "17%"}}}, "atoms_in_the_cell": {"Al": 14, "O": 65, "Si": 15, "Zr": 7}, "density_g_per_cm3": 3.099, "youngs_modulus_gpa": 100.234, "mean_coordination": 4.5, "mean_bond_length_angstrom": 1.794, "formation_energy_ev_per_atom": -3.178, "static_dielectric_constant": 7.447, "refractive_index": 1.666, "tauc_gap_ev": 5.824, "bulk_modulus_gpa": 72.655, "shear_modulus_gpa": 39.46, "electronic_dielectric_constant": 2.728, "hse06_gap_between_levels_at_gamma_ev": 5.947, "failures": [], "structure_from_the_learned_potential": {"cubic_cell_side_angstrom": 11.017, "positions_angstrom": {"Al": [[8.896, 7.158, 8.126], [7.957, 0.329, 9.801], [10.413, 3.654, 4.429], [5.568, 4.073, 7.062], [10.135, 9.428, 8.544], [5.433, 8.29, 5.362], [9.928, 6.194, 5.276], [10.041, 0.332, 4.391], [3.201, 10.538, 0.281], [2.582, 6.817, 0.316], [10.536, 2.791, 1.452], [2.423, 0.25, 3.241], [10.28, 4.41, 7.682], [8.649, 9.703, 1.51]], "O": [[8.731, 7.883, 1.425], [4.885, 9.869, 5.718], [3.539, 3.15, 9.758], [5.094, 8.049, 3.529], [9.847, 6.043, 7.059], [10.942, 0.753, 5.895], [0.653, 4.593, 8.774], [6.096, 6.906, 0.716], [1.813, 10.609, 1.44], [4.526, 0.832, 0.09], [8.824, 4.012, 8.476], [6.518, 2.779, 8.058], [0.225, 5.344, 4.45], [0.636, 6.974, 1.892], [10.728, 3.36, 6.261], [7.159, 8.225, 5.508], [2.636, 4.684, 2.773], [10.551, 9.624, 0.737], [3.411, 0.979, 5.111], [6.603, 4.826, 5.95], [9.868, 7.918, 9.408], [7.037, 3.309, 3.804], [1.855, 5.209, 10.898], [0.198, 3.134, 10.893], [8.953, 4.747, 4.787], [2.11, 3.177, 4.794], [7.318, 6.905, 8.711], [7.611, 10.481, 0.249], [2.971, 9.638, 3.587], [10.856, 1.933, 8.376], [0.66, 0.221, 3.448], [3.127, 7.417, 1.933], [9.645, 10.566, 2.701], [10.216, 5.581, 10.846], [8.102, 2.025, 10.106], [9.028, 3.436, 1.958], [6.951, 0.142, 8.409], [5.29, 0.407, 3.524], [4.986, 5.072, 8.353], [2.294, 0.879, 10.098], [2.146, 7.257, 5.123], [2.535, 5.65, 7.206], [3.874, 6.425, 10.168], [6.858, 4.358, 10.223], [3.256, 9.463, 9.927], [2.323, 8.155, 7.722], [7.451, 1.362, 2.155], [1.963, 2.064, 7.07], [9.386, 2.068, 4.056], [9.594, 7.79, 4.793], [10.747, 1.094, 1.001], [9.162, 8.73, 7.2], [5.881, 1.163, 6.128], [0.467, 3.212, 2.905], [4.471, 7.233, 6.321], [0.802, 9.925, 8.865], [7.085, 9.522, 2.462], [4.386, 9.673, 1.421], [8.831, 10.358, 5.168], [4.21, 3.248, 6.421], [7.032, 5.928, 3.545], [1.429, 7.781, 10.333], [9.572, 10.841, 9.356], [4.496, 1.095, 8.44], [2.776, 1.879, 2.585]], "Si": [[7.311, 4.72, 4.544], [5.966, 1.183, 7.743], [0.403, 4.658, 10.382], [2.021, 8.824, 9.156], [3.87, 8.71, 2.654], [3.773, 1.58, 9.812], [3.009, 2.389, 5.883], [8.63, 8.853, 5.581], [2.128, 3.209, 3.168], [8.163, 2.514, 2.963], [2.897, 7.098, 6.571], [4.953, 0.289, 5.095], [7.652, 3.318, 9.299], [0.359, 1.917, 6.845], [0.128, 10.731, 1.877]], "Zr": [[6.867, 7.464, 2.353], [3.041, 4.938, 8.983], [0.263, 0.9, 9.964], [1.698, 6.332, 3.43], [6.049, 0.072, 1.7], [10.443, 7.512, 0.398], [6.007, 6.106, 9.88]]}}, "structure_relaxed_by_dft": {"cubic_cell_side_angstrom": 10.99, "positions_angstrom": {"Al": [[8.837, 7.143, 8.085], [7.933, 0.329, 9.782], [10.42, 3.653, 4.394], [5.523, 4.097, 7.075], [10.117, 9.413, 8.497], [5.442, 8.264, 5.353], [9.909, 6.195, 5.233], [10.026, 0.328, 4.387], [3.206, 10.511, 0.291], [2.438, 6.757, 0.411], [10.476, 2.78, 1.432], [2.456, 0.268, 3.284], [10.216, 4.394, 7.624], [8.66, 9.667, 1.519]], "O": [[8.753, 7.841, 1.459], [4.913, 9.847, 5.727], [3.527, 3.161, 9.748], [5.118, 8.046, 3.542], [9.791, 6.035, 7.013], [10.908, 0.716, 5.904], [0.608, 4.579, 8.713], [6.068, 6.945, 0.748], [1.831, 10.558, 1.454], [4.53, 0.841, 0.089], [8.775, 3.997, 8.443], [6.456, 2.793, 8.073], [0.234, 5.355, 4.391], [0.802, 6.845, 1.683], [10.707, 3.345, 6.223], [7.167, 8.163, 5.477], [2.685, 4.679, 2.781], [10.544, 9.587, 0.736], [3.405, 0.975, 5.087], [6.616, 4.808, 5.989], [9.83, 7.901, 9.358], [7.024, 3.262, 3.846], [1.782, 5.135, 10.855], [0.112, 3.089, 10.817], [8.947, 4.736, 4.762], [2.062, 3.139, 4.758], [7.269, 6.911, 8.704], [7.616, 10.435, 0.254], [2.999, 9.628, 3.614], [10.815, 1.932, 8.359], [0.688, 0.248, 3.458], [3.153, 7.406, 1.973], [9.659, 10.502, 2.723], [10.121, 5.553, 10.778], [8.052, 2.026, 10.103], [8.993, 3.467, 1.971], [6.91, 0.147, 8.406], [5.294, 0.41, 3.516], [4.935, 5.104, 8.356], [2.284, 0.878, 10.097], [2.158, 7.259, 5.093], [2.5, 5.64, 7.18], [3.796, 6.391, 10.235], [6.822, 4.382, 10.214], [3.256, 9.448, 9.906], [2.356, 8.154, 7.684], [7.479, 1.34, 2.153], [1.959, 2.054, 7.053], [9.406, 2.066, 4.03], [9.602, 7.8, 4.74], [10.726, 1.082, 1.021], [9.146, 8.715, 7.159], [5.865, 1.188, 6.118], [0.481, 3.236, 2.84], [4.48, 7.186, 6.285], [0.806, 9.901, 8.833], [7.098, 9.501, 2.474], [4.395, 9.658, 1.43], [8.768, 10.359, 5.142], [4.19, 3.275, 6.369], [6.983, 5.875, 3.554], [1.41, 7.741, 10.262], [9.542, 10.808, 9.334], [4.451, 1.101, 8.41], [2.803, 1.873, 2.56]], "Si": [[7.297, 4.686, 4.569], [5.93, 1.194, 7.736], [0.333, 4.617, 10.314], [2.031, 8.798, 9.125], [3.889, 8.7, 2.67], [3.754, 1.59, 9.797], [2.991, 2.392, 5.86], [8.619, 8.844, 5.546], [2.135, 3.201, 3.128], [8.153, 2.509, 2.972], [2.903, 7.075, 6.548], [4.959, 0.292, 5.087], [7.604, 3.325, 9.292], [0.35, 1.902, 6.833], [0.163, 10.695, 1.894]], "Zr": [[6.886, 7.438, 2.382], [2.988, 4.946, 8.991], [0.249, 0.896, 9.951], [1.746, 6.325, 3.403], [6.058, 0.067, 1.689], [10.408, 7.483, 0.34], [5.943, 6.13, 9.893]]}}, "run_times": ["melt and quench on the learned potential PET-MAD-S 1.6 (with VASP's single points, to correct its pressure), 6 runs (98 to 101 atoms): 6,083 to 6,692 s each on 4 vCPUs (AMD EPYC).", "r²SCAN+rVV10 relaxation in VASP, 6 runs (98 to 101 atoms): 230 to 1,071 s each on 16 vCPUs (AMD EPYC, Intel Xeon).", "r²SCAN response to a field in VASP, 4 runs (98 to 101 atoms): 1,531 to 2,083 s each on 16 vCPUs (AMD EPYC).", "r²SCAN+rVV10 force constants in VASP, 4 runs (98 to 101 atoms): 550 to 660 s each on 16 vCPUs (AMD EPYC).", "r²SCAN+rVV10 elastic constants in VASP, 6 runs (98 to 101 atoms): 957 to 1,384 s each on 16 vCPUs (AMD EPYC).", "HSE06 levels in VASP, 4 runs (98 to 101 atoms): 111 to 201 s each on 16 vCPUs (AMD EPYC).", "r²SCAN optical spectrum in VASP, 4 runs (98 to 101 atoms): 650 to 847 s each on 16 vCPUs (AMD EPYC).", "r²SCAN response to a field in VASP (again, by damped steps, as the Born charges had missed their sum rule), 2 runs (98 to 101 atoms): 954 to 994 s each on 16 vCPUs (Intel Xeon)."]}